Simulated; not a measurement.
{"formula": "Y2IrB6", "space_group": "Pbam", "property": "plasma frequency and Fermi velocity", "method": {"name": "r²SCAN", "program": "The DFT code and BoltzTraP2 26.3.1", "known_error": "In our tests on 28 metals, its plasma frequencies missed the measured ones by 13% in the median and were mostly too high, most of all in the magnets Fe and FeSn, at 1.7 and 2.6 times the measured."}, "notes": ["BoltzTraP2 interpolated the bands from 1668 irreducible k-points. The sums over the Fermi surface are at 300 K, without spin–orbit coupling. The plasma frequency is Drude's, unscreened. All electrons are taken to have one mean free path λ, which isn't calculated. Correlations that make electrons heavier are left out."], "values": {"plasma_frequency_eV": 2.47, "rms_fermi_velocity_1e5_m_per_s": 3.04, "resistivity_times_mean_free_path_1e-16_ohm_m2": 28.1, "lowest_plasma_frequency_eV": 1.9, "highest_plasma_frequency_eV": 2.99, "resistivity_times_mean_free_path_along_best_axis_1e-16_ohm_m2": 20.6, "resistivity_times_mean_free_path_along_worst_axis_1e-16_ohm_m2": 40.4}, "structure": {"cell": {"a": 9.214, "b": 11.534, "c": 3.637}, "sites": [["Y", "4g", 0.0549, 0.1241, 0], ["Y", "4g", 0.1765, 0.4124, 0], ["Ir", "4g", 0.1388, 0.6783, 0], ["B", "4h", 0.0166, 0.2866, 0.5], ["B", "4h", 0.0527, 0.5668, 0.5], ["B", "4h", 0.1178, 0.9675, 0.5], ["B", "4h", 0.1342, 0.8146, 0.5], ["B", "4h", 0.2066, 0.233, 0.5], ["B", "4h", 0.2479, 0.5791, 0.5]], "relaxed_in": "r²SCAN", "starting_structure": "a calculated one from the Open Quantum Materials Database"}, "ground_state": {"method": "r²SCAN", "program": "dft", "energy_above_hull_meV_per_atom": 38, "magnetic_order": "none"}, "notes_on_the_results": {"notes": ["The plasma frequency is 2.99 eV along a, 2.38 along b and 1.90 along c, with a root mean square of 2.47. On their own k-mesh, these sums have 0.27 states per eV and atom at the Fermi level.", "The resistivity times λ is 20.6 × 10⁻¹⁶ Ω m² along a, 30.0 along b and 40.4 along c, with a harmonic mean of 28.1."]}, "run_times": {"this_property": ["r²SCAN single point with band energies, 10 runs (36 atoms, 144 k-points): from 17 s (bands at 46 k-points) to 81 s (bands at 834 k-points) on 16 vCPUs (AMD EPYC), summing to 7.9 min.", "BoltzTraP2, band interpolation and Boltzmann transport, 5 runs (36 atoms): from 3 s (8 bands, 46 irreducible k-points) to 17 s (9 bands, 1,668 irreducible k-points) on 4 vCPUs, summing to 31 s.", "Together these used 2.1 vCPU-hours."]}}